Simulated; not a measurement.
{"formula": "CsAuI3", "space_group": "I4/mmm", "property": "surface energy and band edges", "of": {"face": "(1 0 1)", "termination": "half a plane of Au, with I at 1.48 Å beneath it as cut"}, "method": {"name": "r²SCAN+rVV10 on a slab, with HSE06 for the band edges that are marked so", "program": "dft", "known_error": "In our tests on ten faces, ionisation energies were on average 0.4 eV off in HSE06 and 0.8 in r²SCAN, and up to 1.1 and 1.7 too low (MgO), and seven faces' affinities 0.3 and 0.4 eV off on average, and up to 0.9 and 1.2; the surface energy is untested."}, "notes": ["The cut leaves half of one plane on each side, and a face that ends in a whole plane can have very different values.", "The cut breaks 10.0 Cs–I (4.13 to 4.18 Å) and 5.0 Au–I (2.62 to 3.13 Å) bonds per nm², for the two new faces together.", "The slab is bare and stoichiometric. A learned potential (PET-OMat) chose its cut and starting positions, from which r²SCAN+rVV10 relaxed it, with its middle held. A reconstruction may have been missed.", "The values leave out spin–orbit coupling."], "caution": "Some of these results are doubtful; see the notes after them.", "structure": {"cell": {"a": 8.216, "c": 11.992}, "sites": [["Cs", "4d", 0, 0.5, 0.25], ["Au", "2a", 0, 0, 0], ["Au", "2b", 0, 0, 0.5], ["I", "4e", 0, 0, 0.2183], ["I", "8h", 0.2689, 0.2689, 0]], "relaxed_in": "r²SCAN+rVV10", "starting_structure": "a measured one from the Crystallography Open Database", "slab": {"atoms": 60, "thickness_A": 20.3, "surface_cell": {"a": 8.35, "b": 14.31, "gamma": 91.1}}}, "values": {"surface_energy_J_per_m2": 0.26, "ionisation_energy_eV": 5.73, "electron_affinity_eV": 5.19, "ionisation_energy_hse06_eV": 5.92, "electron_affinity_hse06_eV": 5.15, "gap_at_face_eV": 0.54, "tensile_surface_stress_averaged_over_directions_N_per_m": 0.2, "outer_atoms_move_out_from_slab_middle_A": {"Au": -1.38}}, "ground_state": {"method": "r²SCAN+rVV10", "program": "dft", "energy_above_hull_meV_per_atom": 0, "magnetic_order": "none"}, "notes_on_the_results": {"notes": ["Relaxing moves Au atoms by up to 1.8 Å, so the values are of a face that has rearranged, and may no longer end as it was cut.", "Another cut of this face gives 0.25 J/m², as the mean of its two sides.", "Another cut of this face, which the learned potential puts about as low or lower, wasn't calculated to the end or failed a check.", "The remaining notes are on the crystal's structure and ground state.", "Only estimates put some other structures of this formula higher, so one may still be lower. They rest partly on a stored DFT result in the DFT code's r²SCAN, shifted by a fit to the scale of the DFT code's r²SCAN+rVV10, and partly on a structure that a learned potential relaxed, and DFT didn't.", "In our tests on compounds of Rh, Ir, Pd, Pt or Au with oxygen or a halogen, so narrow a gap in r²SCAN+rVV10 was typically 45 to 65% narrower than HSE06's, which may itself be too wide."]}, "run_times": {"this_property": ["The learned potential PET-OMat, first guess at the structure, which DFT may not use (10 atoms): 10 s on 4 vCPUs (Intel Xeon).", "The learned potential PET-OMat, screening and relaxations of candidate slabs, 3 runs (at most 128 atoms): from 48 s (1 face) to 6.5 min (12 faces) on 16 vCPUs, summing to 8.2 min.", "r²SCAN+rVV10 relaxation in a fixed cell (30 atoms, 6 k-points, cell with vacuum, 5 steps): 85 s on 4 vCPUs (AMD EPYC 9R45).", "r²SCAN+rVV10 single point, 3 runs: from 20 s (10 atoms, 108 k-points) to 51 s (30 atoms, 12 k-points, cell with vacuum) on 4 vCPUs, summing to 2.0 min.", "r²SCAN+rVV10 single point (20 atoms, 40 k-points): 21 s on 16 vCPUs (Intel Xeon).", "r²SCAN+rVV10 relaxation in a fixed cell, 7 runs (cell with vacuum): from 23 s (30 atoms, 9 k-points, 5 steps) to 3.0 min (60 atoms, 6 k-points, 10 steps) on 16 vCPUs (AMD EPYC), summing to 11 min.", "r²SCAN+rVV10 single point, 14 runs: from 17 s (30 atoms, 4 k-points, cell with vacuum) to 2.1 min (60 atoms, 8 k-points, cell with vacuum) on 16 vCPUs, summing to 13 min.", "r²SCAN+rVV10 single point, 2 runs: 28 s (10 atoms, 80 k-points) and 38 s (30 atoms, 4 k-points, cell with vacuum) on 4 vCPUs (AMD EPYC).", "r²SCAN+rVV10 single point with band energies, 4 runs (cell with vacuum): from 85 s (40 atoms, 16 k-points, bands at 16 k-points) to 4.7 min (60 atoms, 8 k-points, bands at 17 k-points) on 16 vCPUs (AMD EPYC), summing to 12 min.", "r²SCAN+rVV10 single point with band energies (10 atoms, 75 k-points, bands at 1 k-point): 13 s on 4 vCPUs (AMD EPYC).", "HSE06 single point with band energies (10 atoms, 75 k-points, bands at 3 k-points): 44 s on 16 vCPUs (AMD EPYC).", "HSE06 single point, 4 runs (4 k-points, cell with vacuum): from 91 s (30 atoms) to 4.5 min (40 atoms) on 16 vCPUs (AMD EPYC), summing to 12 min.", "Together these used 15 vCPU-hours.", "These runs were for 5 cuts of its faces together."]}}